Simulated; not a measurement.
{"formula": "SrPd6Al4", "space_group": "P-6m2", "property": "plasma frequency and Fermi velocity", "method": {"name": "r²SCAN", "program": "The DFT code and BoltzTraP2 26.3.1", "known_error": "In our tests on 28 metals, its plasma frequencies missed the measured ones by 13% in the median and were mostly too high, most of all in the magnets Fe and FeSn, at 1.7 and 2.6 times the measured."}, "notes": ["BoltzTraP2 interpolated the bands from 108 irreducible k-points. The sums over the Fermi surface are at 300 K, without spin–orbit coupling. The plasma frequency is Drude's, unscreened. All electrons are taken to have one mean free path λ, which isn't calculated. Correlations that make electrons heavier are left out."], "values": {"plasma_frequency_eV": 3.86, "rms_fermi_velocity_1e5_m_per_s": 4.97, "resistivity_times_mean_free_path_1e-16_ohm_m2": 18.7, "lowest_plasma_frequency_eV": 3.83, "highest_plasma_frequency_eV": 3.92, "resistivity_times_mean_free_path_along_best_axis_1e-16_ohm_m2": 15.9, "resistivity_times_mean_free_path_along_worst_axis_1e-16_ohm_m2": 20.5}, "structure": {"cell": {"a": 7.301, "c": 3.953}, "sites": [["Sr", "1a", 0, 0, 0], ["Pd", "3j", 0.5323, 0.4677, 0], ["Pd", "3k", 0.2013, 0.7987, 0.5], ["Al", "1c", "1/3", "2/3", 0], ["Al", "3k", 0.7953, 0.2047, 0.5]], "relaxed_in": "r²SCAN", "starting_structure": "a calculated one from the Alexandria database"}, "ground_state": {"method": "r²SCAN", "program": "dft", "energy_above_hull_meV_per_atom": 31, "magnetic_order": "none"}, "notes_on_the_results": {"notes": ["The plasma frequency is 3.83 eV in the ab plane and 3.92 along c, with a root mean square of 3.86. On their own k-mesh, these sums have 0.38 states per eV and atom at the Fermi level.", "The resistivity times λ is 20.5 × 10⁻¹⁶ Ω m² in the ab plane and 15.9 along c, with a harmonic mean of 18.7."]}, "run_times": {"this_property": ["r²SCAN single point with band energies (11 atoms, 360 k-points, bands at 56 k-points): 37 s on 4 vCPUs (AMD EPYC).", "r²SCAN single point with band energies, 2 runs (11 atoms, 360 k-points): 15 s (bands at 108 k-points) and 17 s (bands at 320 k-points) on 16 vCPUs (AMD EPYC).", "BoltzTraP2, band interpolation and Boltzmann transport, 2 runs (11 atoms, 5 bands): 6 s (56 irreducible k-points) and 7 s (108 irreducible k-points) on 4 vCPUs (Intel Xeon).", "Together these used 12 vCPU-minutes."]}}